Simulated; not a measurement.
{"formula": "Sr3Ga3N5", "space_group": "P-1", "property": "dielectric response", "method": {"name": "r²SCAN perturbation theory, at 0 K", "program": "dft", "known_error": "In our tests against measurements, in r²SCAN, electronic permittivities of main-group and closed-shell compounds were typically 4% too high (65 crystals), and static ones under 20 were 4% off (85, mostly measured at room temperature)."}, "notes": ["The indices and the reflectance, at normal incidence, hold well below the gap and above the vibrations, and the polarisability is by Clausius and Mossotti's relation. A single permittivity is a mean over directions, and the single index and the reflectance follow from the mean electronic permittivity. The principal indices are listed lowest first, and the birefringence is their spread.", "Tensors have x along a and y in the plane of a and b, and a Born tensor is that of the atom at its site's listed position, with a row for each direction of the field. An element's sites are numbered in the structure's order.", "The listed frequencies are harmonic, at Γ and transverse, with each degenerate set given once. Stability away from Γ wasn't calculated.", "The remaining notes are on the crystal's structure and ground state.", "The gap in r²SCAN is typically 20 to 30% too narrow, by our tests."], "caution": "Some of these results are doubtful; see the notes after them.", "structure": {"cell": {"a": 5.932, "b": 7.212, "c": 8.684, "alpha": 108.36, "beta": 103.6, "gamma": 95.27}, "sites": [["Sr", "2i", 0.1564, 0.1548, 0.2025], ["Sr", "2i", 0.1682, 0.3623, 0.8733], ["Sr", "2i", 0.3184, 0.911, 0.6087], ["Ga", "2i", 0.2088, 0.455, 0.5686], ["Ga", "2i", 0.3776, 0.6212, 0.2845], ["Ga", "2i", 0.4088, 0.8159, 0.973], ["N", "2i", 0.1139, 0.5525, 0.3816], ["N", "2i", 0.2459, 0.723, 0.11], ["N", "2i", 0.2658, 0.0267, 0.9061], ["N", "2i", 0.3389, 0.2131, 0.5272], ["N", "2i", 0.4553, 0.6095, 0.7771]], "relaxed_in": "r²SCAN", "starting_structure": "a measured one from the Crystallography Open Database"}, "values": {"static_permittivity": 16.9, "electronic_permittivity": 5.64, "ionic_permittivity": 11.2, "refractive_index": 2.37, "principal_refractive_indices": [2.345, 2.375, 2.402], "birefringence": 0.057, "reflectance_below_the_gap": 0.166, "electronic_polarisability_Å3_per_formula_unit": 24.4, "static_permittivity_tensor": [[17.2, -0.5, 0.5], [-0.5, 17.3, 1.4], [0.5, 1.4, 16.1]], "electronic_permittivity_tensor": [[5.72, 0.03, -0.06], [0.03, 5.5, -0.01], [-0.06, -0.01, 5.69]], "born_charges_e": [{"site": "Sr1", "mean": 2.47, "tensor": [[2.56, 0.12, 0.07], [0.06, 2.22, 0.38], [0.17, 0.31, 2.64]]}, {"site": "Sr2", "mean": 2.41, "tensor": [[2.58, 0.02, 0.1], [-0.01, 2.37, -0.19], [0.06, -0.15, 2.27]]}, {"site": "Sr3", "mean": 2.42, "tensor": [[2.05, 0, -0.2], [0.14, 2.78, 0.18], [-0.22, 0.18, 2.43]]}, {"site": "Ga1", "mean": 2.45, "tensor": [[2.92, -0.33, 0.13], [-0.32, 2.02, -0.27], [0.36, -0.27, 2.4]]}, {"site": "Ga2", "mean": 2.54, "tensor": [[2.87, 0.08, 0], [-0.06, 2.3, -0.51], [-0.07, -0.33, 2.45]]}, {"site": "Ga3", "mean": 2.37, "tensor": [[1.95, 0.16, -0.36], [0.36, 2.74, 0.15], [-0.57, 0.02, 2.43]]}, {"site": "N1", "mean": -3.02, "tensor": [[-3.79, -0.4, 0.51], [-0.31, -2.45, 0.64], [0.23, 0.59, -2.8]]}, {"site": "N2", "mean": -2.92, "tensor": [[-2.74, -0.27, 0.15], [-0.34, -3.02, 0.54], [0.25, 0.62, -2.99]]}, {"site": "N3", "mean": -2.96, "tensor": [[-2.94, 0.04, -0.21], [-0.07, -3.17, -0.14], [-0.22, 0, -2.75]]}, {"site": "N4", "mean": -2.88, "tensor": [[-2.75, 0.4, -0.29], [0.24, -2.94, -0.24], [-0.13, -0.24, -2.95]]}, {"site": "N5", "mean": -2.9, "tensor": [[-2.72, 0.19, 0.1], [0.3, -2.85, -0.55], [0.14, -0.72, -3.12]]}], "infrared_active_frequencies_cm-1": [71, 91, 107, 119, 125, 129, 152, 159, 169, 196, 208, 220, 225, 245, 263, 275, 301, 316, 350, 406, 432, 451, 470, 505, 513, 542, 551, 583, 687, 693], "permittivity_that_each_adds": [1.12, 1.0, 0.24, 0.23, 0.36, 0.34, 0.22, 0.77, 0.61, 0.1, 0.5, 0.0, 0.34, 0.13, 0.24, 0.01, 0.01, 1.16, 0.61, 0.54, 1.19, 0.11, 0.14, 0.6, 0.16, 0.16, 0.15, 0.12, 0.07, 0.03], "other_optical_frequencies_cm-1": [75, 97, 102, 113, 122, 126, 141, 155, 159, 165, 173, 182, 196, 203, 206, 222, 265, 289, 294, 312, 322, 355, 364, 439, 457, 471, 508, 535, 577, 600, 626, 671, 715], "highest_polar_longitudinal_frequency_cm-1": 717}, "ground_state": {"method": "r²SCAN", "program": "dft", "energy_above_hull_meV_per_atom": 0, "magnetic_order": "none"}, "notes_on_the_results": {"notes": ["The k-mesh may be coarse for the vibrations. It wasn't refined further, since a small error in their forces would change the static permittivity by under 4%.", "Of the 11.2 that the ions add to the mean permittivity, 1.19 comes from the vibration at 432 cm⁻¹ (kinetic energy 77% N and 22% Ga), 1.16 from that at 316 cm⁻¹ (86% N and 12% Ga) and 1.12 from that at 71 cm⁻¹ (80% Sr and 15% Ga). The polar vibrations' mean frequency, weighted by what each adds and taken over inverse squares, is 144 cm⁻¹.", "The lowest optical vibration's kinetic energy is 80% Sr and 15% Ga, and the highest one's 96% N.", "The structure's symmetry forbids piezoelectricity."]}, "run_times": {"this_property": ["r²SCAN DFPT Γ-point phonons, permittivity and Born charges with their ground state (22 atoms, 48 k-points, further k-points of its own for the field's response): 3.4 min on 16 vCPUs (AMD EPYC)."]}}